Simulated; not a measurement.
{"formula": "Mg4Ag3Au", "space_group": "R-3m", "property": "relaxed structure and formation energy", "method": {"name": "r²SCAN", "program": "our DFT code", "known_error": "On alloys and other crystals with few anions or none in our tests, it missed measured formation enthalpies by 0.05 eV per atom and volumes by 1.5% on average. Its competing phases and elements may have used any of our builds. Put on one zero, their energies agreed within 0.13 meV per atom in nine of ten, but about one magnetic run in fifty ended in another state."}, "notes": ["A learned potential took the relaxation's first steps, and DFT finished it. No distortion of lower symmetry was looked for, except any that an order of spins or orbitals brings, so the crystal may be unstable against one.", "The values with spin–orbit coupling rest on a further run, with no atom moved. All the others leave it out.", "The hull is built from a list of measured and predicted phases of these elements, in the same method. Most of those were relaxed by a learned potential and then loosely by DFT, which in a few left the potential's cell as it was.", "In our tests the cohesive energies of 22 transition metals missed by 0.4 eV per atom on average, and a compound carries its elements' errors in proportion.", "The states at the Fermi level are averaged over about 0.1 eV.", "A label such as Mg1 counts that element's sites, in the structure's order.", "The formation energy is relative to hcp Mg, fcc Ag and fcc Au.", "Our list of phases has no other structure of this formula, so none was compared."], "structure": {"cell": {"a": 4.654, "c": 22.827}, "sites": [["Mg", "6c", 0, 0, 0.127], ["Mg", "6c", 0, 0, 0.3769], ["Ag", "3a", 0, 0, 0], ["Ag", "6c", 0, 0, 0.2524], ["Au", "3b", 0, 0, 0.5]], "relaxed_in": "r²SCAN", "before_relaxation": {"source": "a calculated one from the Alexandria database", "space_group": "R-3m", "cell": {"a": 4.685, "c": 23.155}, "sites": [["Mg", "6c", 0, 0, 0.1268], ["Mg", "6c", 0, 0, 0.3769], ["Ag", "3a", 0, 0, 0], ["Ag", "6c", 0, 0, 0.2524], ["Au", "3b", 0, 0, 0.5]]}}, "values": {"formation_energy_eV_per_atom": -0.321, "energy_above_hull_meV_per_atom": 1, "cohesive_energy_eV_per_atom": 2.68, "band_gap_eV": 0.0, "states_at_fermi_level_per_eV_per_atom": 0.28, "unenhanced_sommerfeld_coefficient_mJ_per_K2_per_mol_of_atoms": 0.66, "density_g_per_cm3": 7.19, "volume_Å3_per_atom": 17.84, "magnetic_order": "none", "formation_energy_with_spin_orbit_eV_per_atom": -0.326, "band_gap_with_spin_orbit_eV": 0.0, "states_at_fermi_level_with_spin_orbit_per_eV_per_atom": 0.28, "dimensions_of_bonding": 3, "is_polar": false, "nearest_neighbours_Å": {"Mg–Au": 2.81, "Mg–Ag": 2.82}, "neighbours": {"Mg1": "3 Au at 2.84 Å, 5 Ag (1 at 2.86, 3 at 2.89 and 1 at 2.90 Å) and 6 Mg (3 at 3.24 and 3 at 3.29 Å)", "Mg2": "1 Au at 2.81 Å, 7 Ag (3 at 2.82, 1 at 2.84 and 3 at 2.87 Å) and 6 Mg (3 at 3.29 and 3 at 3.34 Å)", "Ag1": "8 Mg (6 at 2.87 and 2 at 2.90 Å) and 6 Ag at 3.26 Å", "Ag2": "8 Mg at 2.82 to 2.89 Å, 3 Ag at 3.26 Å and 3 Au at 3.32 Å", "Au": "8 Mg (2 at 2.81 and 6 at 2.84 Å) and 6 Ag at 3.32 Å"}, "lowest_mixture_of_other_formulas": [{"formula": "Mg3Ag2Au", "space_group": "P-3m1", "share_of_atoms": 0.75, "formation_energy_eV_per_atom": -0.359, "structure_is_from": "Alexandria"}, {"formula": "MgAg", "space_group": "Pm-3m", "share_of_atoms": 0.25, "formation_energy_eV_per_atom": -0.211, "structure_is_from": "the Materials Project"}], "energy_above_that_mixture_meV_per_atom": 1}, "repeats": [{"of": "relaxation and ground state", "report": ["VASP relaxed Mg₄Ag₃Au again in r²SCAN, from our DFT code's structure but with its own starting spins, with VASP's own PAW files and energies of the elements. Our DFT code's values are in brackets.", "It has space group R-3m, with a = 4.654 Å (4.654 Å), c = 22.733 Å (22.827 Å), and no atom shifted by more than 0.004 Å within the cell.", "Formation energy: −0.328 eV per atom (−0.321).", "Volume: 17.77 Å³ per atom (17.84).", "Gap: 0.00 eV (0.00)."], "run_times": {"this_calculation": ["The learned potential PET-OMat, finite-difference Hessian to precondition DFT's relaxation, 2 runs (8 atoms): 11 s each on 4 vCPUs (AMD EPYC)."]}}], "notes_on_the_results": {"notes": ["The relaxed crystal is itself among the listed phases, one from Alexandria.", "No lower state came from starting with parallel spins."]}, "run_times": {"relaxation_and_ground_state": ["The learned potential PET-MAD, first guess at the structure, which DFT may not use (8 atoms): 14 s on 4 vCPUs (AMD EPYC).", "Our DFT code, r²SCAN single point, 5 runs (8 atoms): from 8 s (256 k-points, light settings) to 15 s (784 k-points) on 4 vCPUs (AMD EPYC), summing to 56 s.", "Our DFT code, r²SCAN relaxation (8 atoms, 256 k-points, 6 steps): 13 s on 4 vCPUs (AMD EPYC).", "Our DFT code, r²SCAN single point with band energies (8 atoms, 338 k-points, bands at 154 k-points): 24 s on 4 vCPUs (AMD EPYC).", "Our DFT code, r²SCAN single point with density of states (8 atoms, 196 k-points, 1,568-point k-mesh for the density of states): 12 s on 4 vCPUs (AMD EPYC).", "Our DFT code, r²SCAN+SOC single point with density of states (8 atoms, 196 k-points, 1,568-point k-mesh for the density of states): 19 s on 16 vCPUs (AMD EPYC).", "Together these used 13 vCPU-minutes."]}}